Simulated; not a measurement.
{"series": "On surfaces of ZrF₄, a metal atom takes 1 I in exchange for the surface's halide", "what_changes": "the face or the site", "about": "These values are gathered from the members' own records, and the series may have further members that aren't given here. A pair of members is compared in the methods that have both. The methods disagree on it if two put it in opposite orders, each by more than any stated margin, and it's otherwise too close to tell if one is within that margin. Signs are counted likewise. A percentage is null where the mean size is within the margin. Agreement between methods doesn't show that they're right.", "quantities": [{"quantity": "the energy to take up the last ligand from its acid, in eV", "methods_and_checks": ["A model of a step in thermal atomic layer etching. Materials and reagents are varied systematically, so this pair needn't be a known or workable etch. Each value is the energy of its equation's right side less the left, so a large positive one is a very unfavourable step. What isn't in square brackets is a gas. Each gas is the one written molecule, though some would condense or form dimers, as those of Al and Ga do strongly. Plane-wave PAW DFT, with no zero-point terms. Learned potentials proposed the structures, r²SCAN+rVV10 converged them, and any other method is a single point on those. RPBE has no dispersion term, so can put a state that dispersion binds, as it does a large adsorbed molecule, far too high. This sort missed our check against the temperatures at which chlorosilanes and TiCl₄ begin to etch fluoride powders, which tests only an order. Over 17 cases, the energy of an atom's whole removal from one flat face in r²SCAN+rVV10 put 28 of 38 like pairs (74%) in the measured order, where the mark was 75% and chance gives 50%. Those cases rest on seven slabs, and no other ligand or sort of surface was tested. With two or more ligands on the atom, one search alone can miss a far lower form. "], "members": [{"member": "amorphous ZrF₄", "note": "[surface] + HI → [Zr with 1 I] + HF. Its own record lists a doubt.", "r²SCAN+rVV10": 0.37, "rev-vdW-DF2": 0.41, "RPBE": 0.5, "ωB97M-V": 0.44}, {"member": "β-ZrF₄(-111)", "note": "[surface] + HI → [Zr with 1 I] + HF.", "r²SCAN+rVV10": 0.4, "rev-vdW-DF2": 0.44, "RPBE": 0.52, "ωB97M-V": 0.47}, {"member": "β-ZrF₄(100)", "note": "[surface] + HI → [Zr with 1 I] + HF.", "r²SCAN+rVV10": 0.37, "HSE06-D3(BJ)": 0.22, "rev-vdW-DF2": 0.41, "RPBE": 0.59, "ωB97M-V": 0.43}, {"member": "β-ZrF₄(100) with one added ZrF₄ unit", "note": "[surface] + HI → [Zr with 1 I] + HF. It starts from a rebuilt surface, 0.06 eV below the prepared one in r²SCAN+rVV10, in which the Zr atom has 6 F as neighbours. HSE06-D3(BJ), rev-vdW-DF2 and above all RPBE put the prepared surface below the rebuilt one, which shifts their values wherever only one side is rebuilt. With 1 I, 1 of the surface's own F has gone to a new site, and that state's energy includes this, on which the methods can differ much.", "r²SCAN+rVV10": 0.28, "HSE06-D3(BJ)": 0.03, "ωB97M-V": 0.31}]}, {"quantity": "the energy for the atom to leave with its ligands, in eV", "methods_and_checks": ["A model of a step in thermal atomic layer etching. Materials and reagents are varied systematically, so this pair needn't be a known or workable etch. Each value is the energy of its equation's right side less the left, so a large positive one is a very unfavourable step. What isn't in square brackets is a gas. Each gas is the one written molecule, though some would condense or form dimers, as those of Al and Ga do strongly. Plane-wave PAW DFT, with no zero-point terms. Learned potentials proposed the structures, r²SCAN+rVV10 converged them, and any other method is a single point on those. RPBE has no dispersion term, so can put a state that dispersion binds, as it does a large adsorbed molecule, far too high. This sort missed our check against the temperatures at which chlorosilanes and TiCl₄ begin to etch fluoride powders, which tests only an order. Over 17 cases, the energy of an atom's whole removal from one flat face in r²SCAN+rVV10 put 28 of 38 like pairs (74%) in the measured order, where the mark was 75% and chance gives 50%. Those cases rest on seven slabs, and no other ligand or sort of surface was tested. With two or more ligands on the atom, one search alone can miss a far lower form. "], "members": [{"member": "amorphous ZrF₄", "note": "[Zr with 1 I] → [vacancy] + ZrF₃I. Its own record lists a doubt.", "r²SCAN+rVV10": 2.91, "HSE06-D3(BJ)": 2.73, "rev-vdW-DF2": 2.35, "ωB97M-V": 2.89}, {"member": "β-ZrF₄(-111)", "note": "[Zr with 1 I] → [vacancy] + ZrF₃I.", "r²SCAN+rVV10": 2.65, "HSE06-D3(BJ)": 2.39, "rev-vdW-DF2": 1.95, "RPBE": 0.36, "ωB97M-V": 2.63}, {"member": "β-ZrF₄(100)", "note": "[Zr with 1 I] → [vacancy] + ZrF₃I.", "r²SCAN+rVV10": 3.38, "HSE06-D3(BJ)": 3.11, "rev-vdW-DF2": 2.52, "RPBE": 0.42, "ωB97M-V": 3.42}, {"member": "β-ZrF₄(100) with one added ZrF₄ unit", "note": "[Zr with 1 I] → [vacancy] + ZrF₃I. It starts from a rebuilt surface, 0.06 eV below the prepared one in r²SCAN+rVV10, in which the Zr atom has 6 F as neighbours. HSE06-D3(BJ), rev-vdW-DF2 and above all RPBE put the prepared surface below the rebuilt one, which shifts their values wherever only one side is rebuilt. With 1 I, 1 of the surface's own F has gone to a new site, and that state's energy includes this, on which the methods can differ much.", "r²SCAN+rVV10": 2.12, "HSE06-D3(BJ)": 1.74, "rev-vdW-DF2": 1.34, "ωB97M-V": 2.16}]}, {"quantity": "the energy of the whole removal from this site, in eV", "methods_and_checks": ["A model of a step in thermal atomic layer etching. Materials and reagents are varied systematically, so this pair needn't be a known or workable etch. Each value is the energy of its equation's right side less the left, so a large positive one is a very unfavourable step. What isn't in square brackets is a gas. Each gas is the one written molecule, though some would condense or form dimers, as those of Al and Ga do strongly. Plane-wave PAW DFT, with no zero-point terms. Learned potentials proposed the structures, r²SCAN+rVV10 converged them, and any other method is a single point on those. RPBE has no dispersion term, so can put a state that dispersion binds, as it does a large adsorbed molecule, far too high. This sort missed our check against the temperatures at which chlorosilanes and TiCl₄ begin to etch fluoride powders, which tests only an order. Over 17 cases, the energy of an atom's whole removal from one flat face in r²SCAN+rVV10 put 28 of 38 like pairs (74%) in the measured order, where the mark was 75% and chance gives 50%. Those cases rest on seven slabs, and no other ligand or sort of surface was tested. With two or more ligands on the atom, one search alone can miss a far lower form. "], "members": [{"member": "amorphous ZrF₄", "note": "[surface] + HI → [vacancy] + ZrF₃I + HF. Its own record lists a doubt.", "r²SCAN+rVV10": 3.28, "HSE06-D3(BJ)": 2.97, "rev-vdW-DF2": 2.76, "ωB97M-V": 3.33}, {"member": "β-ZrF₄(-111)", "note": "[surface] + HI → [vacancy] + ZrF₃I + HF.", "r²SCAN+rVV10": 3.05, "HSE06-D3(BJ)": 2.65, "rev-vdW-DF2": 2.39, "RPBE": 0.88, "ωB97M-V": 3.09}, {"member": "β-ZrF₄(100)", "note": "[surface] + HI → [vacancy] + ZrF₃I + HF.", "r²SCAN+rVV10": 3.75, "HSE06-D3(BJ)": 3.33, "rev-vdW-DF2": 2.93, "RPBE": 1.01, "ωB97M-V": 3.84}, {"member": "β-ZrF₄(100) with one added ZrF₄ unit", "note": "[surface] + HI → [vacancy] + ZrF₃I + HF. It starts from a rebuilt surface, 0.06 eV below the prepared one in r²SCAN+rVV10, in which the Zr atom has 6 F as neighbours. HSE06-D3(BJ), rev-vdW-DF2 and above all RPBE put the prepared surface below the rebuilt one, which shifts their values wherever only one side is rebuilt.", "r²SCAN+rVV10": 2.4, "HSE06-D3(BJ)": 1.77, "rev-vdW-DF2": 1.58, "ωB97M-V": 2.47}]}, {"quantity": "the energy to take up the last ligand from another reagent, in eV", "methods_and_checks": ["A model of a step in thermal atomic layer etching. Materials and reagents are varied systematically, so this pair needn't be a known or workable etch. Each value is the energy of its equation's right side less the left, so a large positive one is a very unfavourable step. What isn't in square brackets is a gas. Each gas is the one written molecule, though some would condense or form dimers, as those of Al and Ga do strongly. Plane-wave PAW DFT, with no zero-point terms. Learned potentials proposed the structures, r²SCAN+rVV10 converged them, and any other method is a single point on those. RPBE has no dispersion term, so can put a state that dispersion binds, as it does a large adsorbed molecule, far too high. This sort missed our check against the temperatures at which chlorosilanes and TiCl₄ begin to etch fluoride powders, which tests only an order. Over 17 cases, the energy of an atom's whole removal from one flat face in r²SCAN+rVV10 put 28 of 38 like pairs (74%) in the measured order, where the mark was 75% and chance gives 50%. Those cases rest on seven slabs, and no other ligand or sort of surface was tested. With two or more ligands on the atom, one search alone can miss a far lower form. "], "members": [{"member": "amorphous ZrF₄", "note": "[surface] + SiI₄ → [Zr with 1 I] + SiFI₃. Its own record lists a doubt.", "r²SCAN+rVV10": -0.2, "HSE06-D3(BJ)": -0.14, "rev-vdW-DF2": -0.09, "RPBE": 0.01, "ωB97M-V": -0.13}, {"member": "β-ZrF₄(-111)", "note": "[surface] + SiI₄ → [Zr with 1 I] + SiFI₃.", "r²SCAN+rVV10": -0.17, "HSE06-D3(BJ)": -0.11, "rev-vdW-DF2": -0.06, "RPBE": 0.04, "ωB97M-V": -0.11}, {"member": "β-ZrF₄(100)", "note": "[surface] + SiI₄ → [Zr with 1 I] + SiFI₃.", "r²SCAN+rVV10": -0.2, "HSE06-D3(BJ)": -0.15, "rev-vdW-DF2": -0.09, "RPBE": 0.1, "ωB97M-V": -0.15}, {"member": "β-ZrF₄(100) with one added ZrF₄ unit", "note": "[surface] + SiI₄ → [Zr with 1 I] + SiFI₃. It starts from a rebuilt surface, 0.06 eV below the prepared one in r²SCAN+rVV10, in which the Zr atom has 6 F as neighbours. HSE06-D3(BJ), rev-vdW-DF2 and above all RPBE put the prepared surface below the rebuilt one, which shifts their values wherever only one side is rebuilt. With 1 I, 1 of the surface's own F has gone to a new site, and that state's energy includes this, on which the methods can differ much.", "r²SCAN+rVV10": -0.29, "ωB97M-V": -0.27}]}, {"quantity": "the energy of the whole removal from this site by that reagent, in eV", "methods_and_checks": ["A model of a step in thermal atomic layer etching. Materials and reagents are varied systematically, so this pair needn't be a known or workable etch. Each value is the energy of its equation's right side less the left, so a large positive one is a very unfavourable step. What isn't in square brackets is a gas. Each gas is the one written molecule, though some would condense or form dimers, as those of Al and Ga do strongly. Plane-wave PAW DFT, with no zero-point terms. Learned potentials proposed the structures, r²SCAN+rVV10 converged them, and any other method is a single point on those. RPBE has no dispersion term, so can put a state that dispersion binds, as it does a large adsorbed molecule, far too high. This sort missed our check against the temperatures at which chlorosilanes and TiCl₄ begin to etch fluoride powders, which tests only an order. Over 17 cases, the energy of an atom's whole removal from one flat face in r²SCAN+rVV10 put 28 of 38 like pairs (74%) in the measured order, where the mark was 75% and chance gives 50%. Those cases rest on seven slabs, and no other ligand or sort of surface was tested. With two or more ligands on the atom, one search alone can miss a far lower form. "], "members": [{"member": "amorphous ZrF₄", "note": "[surface] + SiI₄ → [vacancy] + ZrF₃I + SiFI₃. Its own record lists a doubt.", "r²SCAN+rVV10": 2.71, "HSE06-D3(BJ)": 2.59, "rev-vdW-DF2": 2.26, "ωB97M-V": 2.75}, {"member": "β-ZrF₄(-111)", "note": "[surface] + SiI₄ → [vacancy] + ZrF₃I + SiFI₃.", "r²SCAN+rVV10": 2.48, "HSE06-D3(BJ)": 2.28, "rev-vdW-DF2": 1.89, "RPBE": 0.4, "ωB97M-V": 2.52}, {"member": "β-ZrF₄(100)", "note": "[surface] + SiI₄ → [vacancy] + ZrF₃I + SiFI₃.", "r²SCAN+rVV10": 3.18, "HSE06-D3(BJ)": 2.96, "rev-vdW-DF2": 2.43, "RPBE": 0.52, "ωB97M-V": 3.27}, {"member": "β-ZrF₄(100) with one added ZrF₄ unit", "note": "[surface] + SiI₄ → [vacancy] + ZrF₃I + SiFI₃. It starts from a rebuilt surface, 0.06 eV below the prepared one in r²SCAN+rVV10, in which the Zr atom has 6 F as neighbours. HSE06-D3(BJ), rev-vdW-DF2 and above all RPBE put the prepared surface below the rebuilt one, which shifts their values wherever only one side is rebuilt.", "r²SCAN+rVV10": 1.83, "HSE06-D3(BJ)": 1.4, "RPBE": -1.0, "ωB97M-V": 1.89}]}]}